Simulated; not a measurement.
{"formula": "TlAuSnS3", "space_group": "P2_1/m", "property": "orbital make-up of the electronic states", "method": {"name": "r²SCAN+rVV10, with Löwdin's projections of the states", "program": "our DFT code", "known_error": "In our tests on 61 crystals, our DFT code and VASP agreed within 0.05 eV on a centre and 1 point on a share nine times in ten, but another choice of orbitals often changes a share by 10 to 60% of itself, and typically moves a centre by 0.1 eV, or by 0.3 for an early metal's d and 0.7 for a metal's p."}, "notes": ["Our DFT code projects the states on free atoms' orbitals, made orthogonal by Löwdin's method, and our own script averages over energy, so counts and shares are approximate.", "A shell's centre is the mean energy of the middle 80% of its filled states, over all its element's atoms, and its marks are the means around their 10% and 90% points. Its count includes its share of the bonds, so a formally empty shell has one too.", "Energies are from the valence-band top, and states are counted down to −12 eV, or −17 for Tl 6s, Tl 6p, Sn 5s, Sn 5p and S 3p. A shell may have gaps between its marks, so its centre is a mean and needn't be a level. Weight in a distant band can pull a mark far out, and the centre too.", "The shares of the highest filled and the lowest empty state are means over any states that are degenerate with them. Those within 0.3 eV can differ, since a flatter band nearby can outweigh that state.", "The rest of the states lies in shells that aren't named, such as most elements' outer s, or in no orbital, as between the atoms. Most metals' empty p shells aren't projected on, so their neighbours' counts and shares take in part of that weight.", "These states are calculated without spin–orbit coupling, which would split Au 5d, Sn 5p and Tl 6p.", "The remaining notes are on the crystal's structure and ground state.", "Without spin–orbit coupling, a narrow gap in r²SCAN+rVV10 of a compound of Sb, Te, Hg or Tl can be too wide as well as too narrow."], "values": {"filled_shells": {"Tl 6s": {"electrons_per_atom": 1.9, "centre_eV": -4.32, "lower_mark_eV": -6.4, "upper_mark_eV": -0.9}, "Tl 6p": {"electrons_per_atom": 1.0, "centre_eV": null, "lower_mark_eV": null, "upper_mark_eV": -1.0}, "Au 5d": {"electrons_per_atom": 9.5, "centre_eV": -3.49, "lower_mark_eV": -5.1, "upper_mark_eV": -1.6}, "Sn 5s": {"electrons_per_atom": 1.2, "centre_eV": -8.15, "lower_mark_eV": -14.0, "upper_mark_eV": -4.4}, "Sn 5p": {"electrons_per_atom": 2.0, "centre_eV": null, "lower_mark_eV": null, "upper_mark_eV": -2.2}, "S 3p": {"electrons_per_atom": 4.6, "centre_eV": -2.66, "lower_mark_eV": -6.0, "upper_mark_eV": -0.7}}, "shares_within_0.3_eV_of_the_valence_band_top_percent": {"S 3p": 77, "Au 5d": 12, "Tl 6s": 4, "Tl 6p": 2, "Sn 5p": 1, "the rest": 4}, "shares_within_0.3_eV_of_the_conduction_band_bottom_percent": {"S 3p": 35, "Tl 6p": 24, "Sn 5s": 23, "Au 5d": 3, "Sn 5p": 1, "Tl 6s": 1, "the rest": 13}, "shares_of_the_highest_filled_state_percent": {"S 3p": 87, "Au 5d": 11, "Tl 6p": 1, "the rest": 1}, "shares_of_the_lowest_empty_state_percent": {"S 3p": 34, "Tl 6p": 26, "Sn 5s": 23, "Au 5d": 2, "the rest": 15}}, "structure": {"cell": {"a": 8.799, "b": 3.796, "c": 9.777, "beta": 111.12}, "sites": [["Tl", "2e", 0.2048, 0.25, 0.1793], ["Au", "2e", 0.5549, 0.25, 0.9021], ["Sn", "2e", 0.8442, 0.25, 0.3383], ["S", "2e", 0.3558, 0.25, 0.67], ["S", "2e", 0.8173, 0.25, 0.0769], ["S", "2e", 0.9328, 0.25, 0.6181]], "relaxed_in": "r²SCAN+rVV10", "starting_structure": "a calculated one from the Open Quantum Materials Database"}, "ground_state": {"method": "r²SCAN+rVV10", "program": "our DFT code", "energy_above_hull_meV_per_atom": 55, "magnetic_order": "none"}, "notes_on_the_results": {"notes": ["Part of Tl 6p lies far down, among the s bands, which pull its lower mark down to −12.8 eV, and can pull its centre too, which comes out at −4.23 eV, so neither is given as a value.", "Part of Sn 5p lies far down, among the s bands, which pull its lower mark down to −13.2 eV, and can pull its centre too, which comes out at −6.21 eV, so neither is given as a value."]}, "run_times": {"this_property": ["Our DFT code, r²SCAN+rVV10 single point with density of states (12 atoms, 128 k-points, 630-point k-mesh for the density of states): 18 s on 16 vCPUs (AMD EPYC)."]}}